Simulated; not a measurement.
{"formula": "Gd4B3C4", "space_group": "P2/m", "property": "altermagnetism and spin splitting", "method": {"name": "r²SCAN", "program": "dft", "known_error": "Its classing of a given order agreed with a second analysis for all 137 antiferromagnets in our tests, so it is as sure as the calculated order and structure."}, "notes": ["These values belong to the calculated collinear order, which may well not be the real one, and another order would have others.", "The remaining notes are on the crystal's structure and ground state.", "r²SCAN can choose the wrong magnetic order in a metal."], "caution": "The crystal's structure or ground state is in some doubt; see the notes after the results.", "structure": {"cell": {"a": 3.651, "b": 3.66, "c": 11.967, "beta": 97.18}, "sites": [["Gd", "2m", 0.2384, 0, 0.3466], ["Gd", "2n", 0.3522, 0.5, 0.8648], ["B", "1a", 0, 0, 0], ["B", "2n", 0.1788, 0.5, 0.5492], ["C", "2m", 0.1349, 0, 0.1208], ["C", "2n", 0.2676, 0.5, 0.6718]], "relaxed_in": "r²SCAN", "starting_structure": "a measured one from the Crystallography Open Database"}, "values": {"is_altermagnet": false, "largest_spin_moment_within_a_sphere_μB": 6.96}, "ground_state": {"method": "r²SCAN", "program": "dft", "energy_above_hull_meV_per_atom": 5, "magnetic_order": "antiferromagnetic", "kind_of_order_is_decided_in_this_method": false}, "notes_on_the_results": {"notes": ["In the calculated order, spins are parallel out to 3.66 Å, and opposed in all of the Gd1–Gd1 pairs at 3.92 Å and in all at 4.26 Å. An element's sites are numbered as they come in the structure. The real crystal's pattern can be another.", "It isn't an altermagnet, since a translation takes one spin's atoms to the other's, which makes the two spins' bands the same at every k-point. None of the orders that were searched is one.", "The remaining notes are on the crystal's structure and ground state.", "The crystal's relaxation began in space group P-1 with 11 atoms in the primitive cell, and ended within 0.03 Å of the higher symmetry of space group P2/m.", "The magnetic order is undecided, since the lowest states are too close to rank with confidence."]}}